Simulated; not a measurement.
{"material": "an amorphous solid of 10.0% Ga, 15.0% Ge, 75.0% Se by atoms", "nominal_atomic_percent": {"Ga": 10.0, "Ge": 15.0, "Se": 75.0}, "how_its_cells_were_made": "A learned potential (a NEP) cooled 6 melts of about 100 atoms (starting temperature 1200 K) at 0.7 K/ps, under 0.3 GPa, and another, PET-MAD, annealed them. VASP, in r²SCAN+rVV10 without spin, then relaxed each glass's atoms and volume at 0 K. The melts were cooled under a load, which was chosen to bring six trial glasses near their measured densities. So fast a quench leaves more disorder than a real glass has, and the composition may really crystallise or unmix.", "cell": "Number 2 of 6. One cell's values scatter about the glass's.", "atoms_in_the_cell": {"Ga": 10, "Ge": 15, "Se": 75}, "structure": {"method": "A learned potential's quench, last relaxed in r²SCAN+rVV10 by our DFT code.", "cubic_cell_side_angstrom": 14.23, "positions_angstrom": {"Ga": [[0.32, 2.43, 4.04], [5.21, 12.78, 1.21], [11.81, 7.17, 2.84], [8.97, 2.8, 8.3], [6.88, 1.66, 11.29], [0.9, 5.82, 5.67], [6.2, 5.1, 9.55], [2.7, 14.18, 6.64], [13.83, 7.01, 8.98], [0.59, 3.03, 7.21]], "Ge": [[4.42, 11.38, 4.51], [7.27, 1.55, 2.73], [6.99, 4.76, 6.1], [10.0, 0.33, 9.79], [11.38, 1.29, 2.78], [4.88, 1.43, 0.03], [5.6, 11.89, 7.45], [0.52, 6.47, 2.15], [5.93, 10.29, 10.39], [0.09, 1.06, 0.84], [8.57, 6.78, 12.24], [12.57, 3.6, 9.87], [5.95, 4.61, 13.05], [10.76, 8.58, 14.1], [12.35, 8.62, 6.18]], "Se": [[11.91, 13.45, 12.49], [2.89, 0.76, 8.88], [6.66, 2.7, 9.09], [13.76, 8.59, 2.42], [2.26, 5.99, 3.74], [12.17, 6.94, 13.08], [9.85, 13.71, 2.55], [11.19, 8.95, 8.26], [1.77, 5.96, 0.08], [4.65, 1.0, 11.98], [12.84, 5.12, 2.11], [11.11, 6.99, 5.13], [10.27, 3.19, 3.69], [6.78, 6.68, 13.82], [10.34, 2.7, 10.44], [13.09, 0.53, 4.24], [2.24, 10.91, 3.72], [8.07, 6.55, 9.97], [4.6, 11.77, 13.3], [9.7, 7.57, 1.7], [0.04, 13.17, 2.04], [8.22, 13.91, 11.18], [9.23, 4.67, 6.91], [14.2, 12.82, 8.21], [7.86, 3.29, 12.76], [13.6, 1.81, 8.79], [7.95, 11.78, 7.76], [11.67, 12.92, 10.2], [9.47, 10.16, 3.61], [12.05, 1.7, 0.55], [0.92, 11.68, 0.35], [4.68, 3.7, 0.64], [0.37, 7.93, 6.74], [13.41, 3.91, 12.11], [4.5, 4.9, 11.23], [4.92, 12.32, 9.68], [8.8, 3.2, 1.86], [11.93, 5.56, 8.77], [6.06, 11.24, 2.84], [6.44, 7.8, 3.99], [1.26, 2.86, 12.12], [10.41, 5.38, 13.0], [1.29, 2.8, 1.9], [4.69, 9.96, 6.4], [3.5, 0.18, 1.48], [7.26, 5.61, 3.87], [7.68, 9.69, 8.84], [5.28, 2.37, 3.76], [8.38, 0.12, 4.27], [1.54, 13.3, 9.86], [2.64, 7.95, 13.55], [9.64, 0.63, 7.49], [2.49, 9.65, 9.35], [13.42, 4.09, 5.47], [11.76, 10.63, 0.55], [1.33, 12.29, 6.35], [12.66, 10.74, 5.13], [0.69, 8.75, 12.42], [6.14, 2.47, 5.93], [7.99, 9.08, 5.15], [0.84, 0.66, 12.84], [10.35, 12.18, 13.68], [9.3, 9.04, 12.28], [4.32, 8.49, 10.19], [6.99, 0.29, 0.64], [10.42, 11.32, 5.44], [4.94, 13.52, 5.74], [13.03, 9.15, 9.72], [1.6, 5.93, 9.7], [2.18, 4.82, 7.69], [5.59, 6.1, 7.43], [2.83, 10.73, 1.38], [6.55, 10.56, 12.71], [1.61, 10.61, 11.32], [2.2, 2.09, 5.59]]}}, "density": {"method": "The volume that VASP's r²SCAN+rVV10 gave after the learned potential's quench.", "known_error": "It was about 4% under the measured density in 32 chalcogenide glasses and films.", "g_per_cm3": 4.44}, "thermal_conductivity": {"method": "Calculated by the harmonic theory of Allen and Feldman, in r²SCAN+rVV10 without spin, by our plane-wave PAW DFT code. That relaxed the cell's atoms again at its volume, to 0.003 eV/Å, and found its force constants by perturbation theory, at 420 eV and Γ. They were interpolated to 4×4×4 wavevectors. The long-ranged forces of the Born charges are left out in this cell, where the filled and empty levels at that k-point, which may be a defect's, lie within 0.5 eV, and the levels there are smeared by 0.05 eV. A mode's diffusivity sums its couplings to the others by the heat flux, and we gave that sum's delta function a Gaussian's standard deviation of 0.39 meV, which is four spacings of the lower half of the modes. The modes have Bose–Einstein statistics, and the structure is frozen at every temperature. Anharmonicity, the long free paths of sound waves, any electrons' heat and a film's interfaces are left out.", "known_error": "It usually reads low, and it failed its check on changes. For about 35 chalcogenide glasses and films at room temperature, it gave a median of about 0.75 of the measured value, and 0.6 to 1.15 for eight in ten. Most bulk selenides read about 0.7, as did Ge₂Sb₂Te₅, the best-measured film, while one laboratory's films and two Te-rich glasses mostly read high. It followed the changes among bulk Ge–Ga–Se glasses, but among like tellurides it did worse than assuming none. Other temperatures are unchecked, and many such glasses soften or crystallise below 600 K.", "at_300_k_w_per_m_k": 0.142, "along_x_y_and_z_at_300_k_w_per_m_k": [0.118, 0.139, 0.17], "by_temperature_w_per_m_k": {"100 K": 0.128, "150 K": 0.136, "200 K": 0.14, "250 K": 0.141, "300 K": 0.142, "400 K": 0.143, "500 K": 0.144, "600 K": 0.144}}, "run_times": ["r²SCAN+rVV10 relaxation, perturbation theory and Allen–Feldman sums in our DFT code (100 atoms): 3,878 s on 16 vCPUs (AMD EPYC)."]}